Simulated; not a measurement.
{"formula": "La2CoZnN", "space_group": "P4/mmm", "property": "plasma frequency and Fermi velocity", "method": {"name": "r²SCAN", "program": "The DFT code and BoltzTraP2 26.3.1", "known_error": "In our tests on 28 metals, its plasma frequencies missed the measured ones by 13% in the median and were mostly too high, most of all in the magnets Fe and FeSn, at 1.7 and 2.6 times the measured."}, "notes": ["BoltzTraP2 interpolated the bands from 195 irreducible k-points. The sums over the Fermi surface are at 300 K, without spin–orbit coupling. The plasma frequency is Drude's, unscreened. All electrons are taken to have one mean free path λ, which isn't calculated. Correlations that make electrons heavier are left out.", "These are the figures of the magnetic order that is given, and can change much with that order.", "The remaining notes are on the crystal's structure and ground state.", "r²SCAN can give a metal moments that are too large, or that the real one lacks, and can choose the wrong order.", "r²SCAN puts the magnetic metals Cr, Fe and Co too low in energy beside many of their compounds, so this crystal's energy above the hull may be too high."], "values": {"plasma_frequency_eV": 3.98, "rms_fermi_velocity_1e5_m_per_s": 5.05, "resistivity_times_mean_free_path_1e-16_ohm_m2": 16.7, "lowest_plasma_frequency_eV": 3.78, "highest_plasma_frequency_eV": 4.37, "resistivity_times_mean_free_path_along_best_axis_1e-16_ohm_m2": 13.0, "resistivity_times_mean_free_path_along_worst_axis_1e-16_ohm_m2": 19.6, "spin_polarisation_of_current_percent": 15}, "structure": {"cell": {"a": 5.272, "c": 3.672}, "sites": [["La", "2e", 0, 0.5, 0.5], ["Co", "1a", 0, 0, 0], ["Zn", "1c", 0.5, 0.5, 0], ["N", "1b", 0, 0, 0.5]], "relaxed_in": "r²SCAN", "starting_structure": "a calculated one from the Alexandria database"}, "ground_state": {"method": "r²SCAN", "program": "dft", "energy_above_hull_meV_per_atom": 111, "magnetic_order": "ferromagnetic"}, "notes_on_the_results": {"notes": ["The plasma frequency is 3.78 eV in the ab plane and 4.37 along c, with a root mean square of 3.98.", "The resistivity times λ is 19.6 × 10⁻¹⁶ Ω m² in the ab plane and 13.0 along c, with a harmonic mean of 16.7.", "The mean plasma frequency is 3.02 eV for the majority spin and 2.60 eV for the minority spin, which add in squares. In these sums the two spins have 0.21 and 0.27 states per eV and atom, with root-mean-square velocities of 5.80 and 4.38 × 10⁵ m/s. With one relaxation time, the current's spin polarisation is 15%, in favour of the majority spin."]}, "run_times": {"this_property": ["r²SCAN single point with band energies (5 atoms, 896 k-points, bands at 84 k-points, spin-polarised): 25 s on 4 vCPUs (AMD EPYC).", "r²SCAN single point with band energies, 2 runs (5 atoms, 896 k-points, spin-polarised): 10 s (bands at 195 k-points) and 12 s (bands at 320 k-points) on 16 vCPUs (AMD EPYC).", "BoltzTraP2, band interpolation and Boltzmann transport, 2 runs (5 atoms, 9 bands): 8 s (84 irreducible k-points) and 8 s (195 irreducible k-points) on 4 vCPUs (Intel Xeon).", "Together these used 8.6 vCPU-minutes."]}}